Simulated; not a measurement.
{"formula": "AgAu2Zn8", "space_group": "Immm", "property": "optical response and colour of a metal", "method": {"name": "r²SCAN", "program": "dft", "known_error": "In our tests on 21 metals, its reflectance near 633 nm missed the measured one by 4 percentage points in the median, but by 19 to 28 in copper, TiN and AuAl₂, and in an earlier test by 38 in VN."}, "notes": ["The spectrum is that of independent particles, without local fields or spin–orbit coupling. The free electrons' damping isn't calculated, but taken as 0.1 eV. The transitions between bands are smeared by 0.1 eV, and their lifetimes, which would smooth peaks and dips, are left out.", "A reflectance is a flat surface's at normal incidence, and the colour is that of its mirror reflection in daylight. They and ε are means over polarisations. The film is free-standing and has that mean ε, and the sunlight is AM1.5G. The sphere is far smaller than the wavelength, and a value for a range is a mean over photon energy. The dip is the lowest clear local minimum from 390 to 750 nm, and its place is only rough.", "The lowest plasmon is taken as the first energy at which ε₁ rises through zero with an ε₂ under 2, or under 5 if that zero is sharp. The strongest peak of energy loss can lie far higher. Over 8 eV ε₁ often grazes zero, so the plasmon can be many eV wide, and another zero could have counted. Its energy hasn't been tested against measurement."], "structure": {"cell": {"a": 4.159, "b": 7.366, "c": 11.169}, "sites": [["Ag", "2a", 0, 0, 0], ["Au", "4i", 0, 0, 0.3057], ["Zn", "4h", 0, 0.2086, 0.5], ["Zn", "4j", 0.5, 0, 0.1525], ["Zn", "8l", 0, 0.2849, 0.1504]], "relaxed_in": "r²SCAN", "starting_structure": "a calculated one from the Alexandria database"}, "values": {"unscreened_plasma_energy_of_free_electrons_eV": 7.17, "least_unscreened_plasma_energy_over_polarisations_eV": 6.5, "polarisation_of_plasmon_and_onset": "along a", "lowest_plasmon_eV": 11.44, "interband_onset_eV": null, "reflectance_percent": {"450 nm": 66, "550 nm": 70, "633 nm": 77, "650 nm": 78}, "permittivity_at_633_nm": {"ε1": -21, "ε2": 19}, "dip_in_reflectance": {"wavelength_nm": 480, "reflectance_percent": 64}, "interband_ε2": {"0.5 eV": 83, "0.75 eV": 47, "1 eV": 40, "1.25 eV": 50, "1.5 eV": 38, "2 eV": 18, "3 eV": 14, "5 eV": 2.4}, "plasmonic_quality_−ε1/ε2_at_633_nm": 1.1, "colour_CIELAB": {"L*": 87, "a*": 4, "b*": 4, "C*": 5}, "sunlight_absorbed_by_an_opaque_piece_percent": 24, "daylight_through_a_10_nm_film_percent": 21, "width_of_hyperbolic_range_eV": 0.0, "absorption_of_a_small_sphere_in_water_um2_per_um3": {"400 to 700 nm": 11, "700 to 1350 nm": 2.4}, "mean_interband_ε2_from_800_to_2500_nm": 48}, "ground_state": {"method": "r²SCAN", "program": "dft", "energy_above_hull_meV_per_atom": 35, "magnetic_order": "none"}, "notes_on_the_results": {"notes": ["The free electrons' plasma energy is 7.17 eV (7.7 along a, 7.2 along b and 6.5 along c). The plasmon is given for light polarised along a, where the crystal conducts best. With the transitions between bands, the lowest plasmon lies at 11.44 eV, where that polarisation's ε₁ rises through zero and ε₂, with the free electrons' part, is 1.5.", "For light polarised along a, the ε₂ of the transitions between bands is already over 1 at 0.3 eV, the lowest energy that is looked at, so no onset is given. A clear window, in which it stays under 1 just above the plasmon, is looked for only where the plasmon lies under 5 eV.", "At 633 nm, depending on the polarisation, it reflects 75% along a, 78% along b and 78% along c, a contrast of 3 points.", "The absorption of a small sphere of it in water has no strong, clear peak between 0.5 and 5 eV, but rises to 218 μm² per μm³ by 5 eV. The sphere's plasmon needs ε₁ near −3.5 and a small ε₂."]}, "run_times": {"this_property": ["r²SCAN single point with independent-particle optics (11 atoms, 384 k-points, 96-point k-mesh for the optics, 130 bands, k·p interpolation between the k-points): 98 s on 4 vCPUs (AMD EPYC)."]}}